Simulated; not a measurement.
{"step": "CH3OH* → CH3O* + H*", "covered_by": "CO*, 6 in the cell, or 6.0 a nm²", "face": "Rh(111)", "about": "Part of a network of reactions for the thermal atomic layer deposition of Rh on itself. The slab was cut from the crystal at rev-vdW-DF2's lattice (a = 3.811 Å), and is 6.6 Å thick, with its lowest 50% of atoms held. In rev-vdW-DF2's tests of this slab with Cl, CO and an adatom, a finer k-mesh than the energies' moved an energy of adsorption by up to 0.01 eV (0.6%), a wider cell (where the site was the same) by 0.04 eV (2.1%), and more held layers by 0.06 eV (3.0%), where the percentages are of those energies' mean size. The clean slab has no moment in rev-vdW-DF2, but r²SCAN+rVV10 has a magnetic state that is 3 meV an atom lower, which isn't used.", "method": "Plane-wave PAW DFT in our DFT code. rev-vdW-DF2 made the structures and vibrations, from starts that learned potentials proposed, and r²SCAN+rVV10, optB88-vdW and RPBE are single points on those structures. optB88-vdW is close kin to rev-vdW-DF2, so their agreement shows little. RPBE has no dispersion, so it binds large fragments too weakly, to the slab and to each other. A star marks what is adsorbed. Energies are electronic, with no zero-point energy unless they say so. PET-MAD ran with D3 dispersion. The slab is Rh64, with its lowest 32 atoms held, in a cell of 1.01 nm² by 25 Å, with a dipole correction. Its k-mesh is 2×2 shifted for structures and 3×3 shifted for energies, which are extrapolated from a Gaussian smearing of 0.2 eV. Each energy had a search for lower electronic states. rev-vdW-DF2's also tested for a magnet, and the other methods have spin only where it found one. In a bond or a structure the slab's atoms are marked (s) and the layer's (l), and z is from the slab's highest atom under the layer alone. Atoms count as bonded within 1.22 times the sum of their covalent radii plus 0.1 Å, and hollows of different stacking aren't told apart. Wavenumbers are with the slab held still, so by the reduced mass the stretch of a bond to one of its atoms is too low, by up to about half where that atom is much the lighter. The layer is held still too, so the stretch of a heavy atom's bond to one of its light atoms can be several times too low. The layer's copies are spectators, and whatever the equation names is added to them. Every structure has that same count, which stay whole on the slab but are arranged anew, and its energy is taken against the layer alone, as its own search arranged it, which needn't be the lowest way. What is added can squeeze the spectators into the rest of a small cell, which can cost more than on a wide face at this coverage. Only a metal atom that is added, bare or in a complex, may bond to spectators, and not if one of its ligands is their like. Any other bond to one counts as another species, and so as another step. Whether such a layer would form, or last at a process's temperature, isn't tested here. Each reactant and product is at its lowest found, in a cell of its own with the whole layer.", "the_layer_alone_in_rev-vdW-DF2": {"copies_by_their_bonds": {"C to 3 Rh": 6}}, "search": "The learned potential PET-MAD began 18 scans and 40 guesses with the bonds half made, tried tops in 64 further arrangements of the spectators, and refined the lowest. DFT tried 3 of its lowest paths, and a lower one may exist. Moves between sites, of the spectators too, are taken to be faster than the step.", "known_errors": ["Against 15 barriers of small molecules on Ru, Rh, Ir and NiAl, derived from measurements (three are those of functionals that match molecular beams, one of them RPBE), the mean absolute error was 0.41 eV (46% of the mean size) in rev-vdW-DF2, 0.50 (55%) in r²SCAN+rVV10, 0.35 (39%) in optB88-vdW and 0.16 (18%) in RPBE. On average rev-vdW-DF2 put the 7 from the gas 0.56 eV (77%) too low, the 5 splittings on the surface 0.29 eV (31%) too low and the 3 recombinations 0.28 eV (22%) too high. In rev-vdW-DF2, 29 differences between them of over 0.2 eV (0.87 on average) were 58% off, and 86% had the right sign. So rev-vdW-DF2 missed our pass mark (0.2 eV and 25%, with differences under 50% off and 85% right in sign). RPBE met it. Trends between faces are barely tested. No measured case had a halogen, a precursor or a large ligand, or was on Mo or a silicide.", "That check is of clean faces. Among spectators only two values were checked, water's binding among O on Ru and CO's barrier to burning among O on Rh (with 0.44 of a layer, against the measured 0.5), and the mean absolute error was 0.18 eV (20% of the mean size) in rev-vdW-DF2, 0.33 (37%) in r²SCAN+rVV10, 0.18 (21%) in optB88-vdW and 0.27 (30%) in RPBE. These are too few for a pass.", "A lower arrangement may exist. A fragment that is no step's reactant has seldom had such a start.", "Of 161 random states and tops on covered faces, a search twice as long from another seed found one lower by over 0.1 eV for 29 (18%), by 1.12 eV at most, and only a higher one for 25. It found one for 1 of the 2 that had none.", "In 14 random cases with no spin in the narrower cells, VASP's r²SCAN+rVV10 gave the saddles' heights over their two ends within 0.008 eV of this program's on average (1.0% of their mean size), and 0.04 eV at worst."], "outcome": "The top is a saddle that was converged on DFT's forces, with a negative curvature along its mode. DFT relaxations from its two sides gave the structures before and after it. Those could stop at 0.05 eV/Å, so either may be a shelf and no true minimum.", "top_above_the_reactants_eV": {"covered": {"rev-vdW-DF2": 1.22, "r²SCAN+rVV10": 1.33, "optB88-vdW": 1.23, "RPBE": 1.19, "range": "0.14 eV, 11% of their mean size (0.11 eV without RPBE)"}, "clean": {"rev-vdW-DF2": 0.81, "r²SCAN+rVV10": 0.86, "optB88-vdW": 0.85, "RPBE": 0.93}}, "top_above_the_free_molecule_eV": {"covered": {"rev-vdW-DF2": 0.12, "r²SCAN+rVV10": 0.02, "optB88-vdW": 0.08, "RPBE": 0.94, "range": "0.92 eV, 317% of their mean size (0.10 eV without RPBE)", "signs": "too near zero to tell"}, "clean": {"rev-vdW-DF2": 0.15, "r²SCAN+rVV10": 0.03, "optB88-vdW": 0.15, "RPBE": 0.91}}, "top_above_the_products_eV": {"covered": {"rev-vdW-DF2": 1.19, "r²SCAN+rVV10": 1.37, "optB88-vdW": 1.16, "RPBE": 1.01, "range": "0.36 eV, 30% of their mean size (0.21 eV without RPBE)"}, "clean": {"rev-vdW-DF2": 1.01, "r²SCAN+rVV10": 1.15, "optB88-vdW": 1.0, "RPBE": 0.89}}, "reaction_energy_eV": {"covered": {"rev-vdW-DF2": 0.02, "r²SCAN+rVV10": -0.04, "optB88-vdW": 0.07, "RPBE": 0.18, "range": "0.22 eV, of values near zero (0.11 eV without RPBE)", "signs": "differ"}, "clean": {"rev-vdW-DF2": -0.2, "r²SCAN+rVV10": -0.3, "optB88-vdW": -0.15, "RPBE": 0.04}}, "rise_of_the_top_from_the_clean_face_eV": {"rev-vdW-DF2": -0.03, "r²SCAN+rVV10": -0.01, "optB88-vdW": -0.07, "RPBE": 0.04, "range": "0.11 eV, of values near zero (0.06 eV without RPBE)", "signs": "differ, but only by RPBE's"}, "rates": {"about": "By transition-state theory, at kT/h over the highest in free energy of the top and the two sides, with no tunnelling, diffusion or count of equivalent paths. Where two fragments meet, a constant is per site, and is to be multiplied by both coverages. The adsorbate's atoms vibrate harmonically on a rigid slab, with imaginary modes and those under 50 cm⁻¹ raised to that, which understates the entropy of what is loosely bound. They leave out the layer's own vibrations and the entropy of its arrangements.", "°C": [200, 300, 400], "forward": {"rev-vdW-DF2_zero_point_change_to_the_top_eV": -0.24, "rev-vdW-DF2_prefactor_over_the_top_at_300_°C_per_s": "2.2e+13", "log10_rate_constant_per_s": {"rev-vdW-DF2": [2.9, 4.8, 6.1], "r²SCAN+rVV10": [1.7, 3.8, 5.3], "optB88-vdW": [2.7, 4.6, 6.0], "RPBE": [3.2, 5.0, 6.3], "range": [1.5, 1.2, 1.0], "range_without_RPBE": [1.2, 1.0, 0.8]}}, "backward": {"rev-vdW-DF2_zero_point_change_to_the_top_eV": -0.08, "rev-vdW-DF2_prefactor_over_the_top_at_300_°C_per_s": "6.3e+13", "log10_rate_constant_per_s": {"rev-vdW-DF2": [1.9, 4.0, 5.6], "r²SCAN+rVV10": [0.0, 2.5, 4.2], "optB88-vdW": [2.2, 4.3, 5.8], "RPBE": [3.9, 5.7, 7.0], "range": [3.9, 3.2, 2.8], "range_without_RPBE": [2.2, 1.8, 1.6]}}, "from_the_gas": {"about": "Of an ideal gas that is trapped at every collision, and then either leaves or takes this step, on 15 sites a nm². It assumes a free way to where the path begins, which may be a ready hole in the layer, so the real chance may be orders of magnitude lower.", "collisions_per_site_and_s_at_10_Pa": [14000.0, 13000.0, 12000.0], "log10_chance_per_collision_if_the_way_in_is_free": {"rev-vdW-DF2": [-3.2, -3.1, -3.0], "r²SCAN+rVV10": [-2.1, -2.2, -2.3], "optB88-vdW": [-2.7, -2.7, -2.7], "RPBE": [-11.9, -10.3, -9.2], "range": [9.8, 8.1, 6.9], "range_without_RPBE": [1.1, 0.9, 0.7]}}}, "in_rev-vdW-DF2": {"apart": {"CH3OH*": "O to 1 Rh", "CH3O*": "O to 3 Rh", "H*": "H to 3 Rh"}, "along_the_path": {"before": {"eV_against_the_top_on_the_structures_mesh": -1.07, "parting_O5–H6_Å": 0.98, "bonded": "O to 1 Rh"}, "top": {"eV_against_the_top_on_the_structures_mesh": 0.0, "parting_O5–H6_Å": 1.58, "bonded": "O to 1 Rh; H to 1 Rh"}, "after": {"eV_against_the_top_on_the_structures_mesh": -0.87, "parting_O5–H6_Å": 2.75, "bonded": "O to 3 Rh; H to 3 Rh"}}, "at_the_top": {"bonds_to_the_slab_Å": {"O5–Rh(s)": [2.04], "H6–Rh(s)": [1.68]}, "own_bonds_Å": {"C1–H2": 1.1, "C1–H3": 1.1, "C1–H4": 1.1, "C1–O5": 1.43}, "bader_charge_e": -0.17, "bader_charges_e": {"C1": 0.46, "H2": 0.03, "H3": 0.04, "H4": 0.05, "O5": -0.9, "H6": 0.15}, "work_function_eV": {"the_layer_alone": 6.9, "with_it": 6.5}, "wavenumbers_cm-1": "565i 51 75 129 207 240 416 532 942 1092 1095 1166 1393 1408 1414 2904 2976 2992", "to_the_nearest_spectators_Å": ["H6–C(l) 2.56", "H3–O(l) 2.66", "H2–O(l) 3.30"], "structure_Å": "C1 0.00 0.00 2.92; H2 1.02 -0.42 2.82; H3 -0.73 -0.82 2.95; H4 -0.07 0.59 3.85; O5 -0.26 0.90 1.84; H6 -1.73 0.86 1.25; Rh(s) 0.00 0.35 -0.10; Rh(s) -2.70 0.36 -0.03; C(l) -3.96 -0.39 1.40; O(l) -1.37 -3.37 2.55; O(l) 3.89 1.18 2.50"}}, "doubts": ["The barrier to getting through the layer from the gas has no estimate here, and may be what limits this step."], "run_times": ["a search for a fragment's layers with the learned potential PET-MAD (104 atoms): 1,546 s on 16 vCPUs (AMD EPYC).", "anneals by molecular dynamics, and relaxations with a learned potential, and not DFT (76 atoms): 81 s on one shared H100.", "relaxations with a learned potential, and not DFT (76 atoms): 2 s on one shared H100.", "rev-vdW-DF2 relaxation of a slab in our DFT code, 4 runs (76 atoms): 43 to 188 s each on 16 vCPUs (AMD EPYC).", "rev-vdW-DF2 single point on a slab in our DFT code, with a search for lower electronic states, 3 runs (76 to 82 atoms): 25 to 405 s each on 16 vCPUs (AMD EPYC).", "a search for a fragment's poses with the learned potential PET-MAD (70 atoms): 238 s on 16 vCPUs (AMD EPYC).", "a search for a step's saddles with the learned potential PET-MAD, 2 runs (70 to 82 atoms): 718 to 1,270 s each on 16 vCPUs (AMD EPYC).", "a search for a fragment's poses among spectators with the learned potential PET-MAD (82 atoms): 355 s on 16 vCPUs (AMD EPYC).", "rev-vdW-DF2 search for a saddle and its ends in our DFT code, with the learned potential PET-MAD choosing the steps (82 atoms): 1,079 s on 16 vCPUs (AMD EPYC).", "r²SCAN+rVV10 single point on a slab in our DFT code, with a search for lower electronic states, 2 runs (76 to 82 atoms): 157 to 231 s each on 16 vCPUs (AMD EPYC).", "optB88-vdW single point on a slab in our DFT code, with a search for lower electronic states, 2 runs (76 to 82 atoms): 47 to 76 s each on 16 vCPUs (AMD EPYC).", "RPBE single point on a slab in our DFT code, with a search for lower electronic states, 2 runs (76 to 82 atoms): 51 to 65 s each on 16 vCPUs (AMD EPYC).", "rev-vdW-DF2 force constants of an adsorbate by finite differences in our DFT code (82 atoms): 693 s on 16 vCPUs (AMD EPYC)."]}